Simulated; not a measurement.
{"material": "amorphous SiO₂/largely crystalline HfO₂ with an oxide layer of 75% Lu and 25% Be", "family": "dipole layers between amorphous silica and largely crystalline hafnia", "design": {"dopant": "Lu", "codopant": "Be", "share": 25}, "added_cations_1e14_per_cm2": {"Be": 1.81, "Lu": 5.44}, "method": "Learned potentials made this structure. NEP89 quenched the two films, and PET-MAD relaxed them, and then, with every mass set to 25 u, melted the middle of the stack at 5000 K, held it at 3200 K for 4.5 ps, cooled it to 1400 K in 9 ps and then to 100 K, and relaxed it. r²SCAN at 500 eV (PAW, Γ point, dipole correction) then relaxed it for up to 12 steps, towards 0.12 eV/Å. Atoms tagged 0 stayed where the potentials put them, and those tagged 2 moved as one body. The undoped stacks' and crystalline oxides' values were calculated beforehand in the DFT code, with the same PAW files. A threshold shift is the vacuum step of a blank, which is the same stack with a layer of HfO₂, less this stack's.", "check_against_measurements": "This method missed its check: for six elements, differences between mean shifts were 0.32 V off, where 0.25 was allowed and predicting no change gives 0.44. That supports a large change's direction, and not its size. The other quantities are unchecked. No measured shift was compared for Be. No measured shift was compared for Lu.", "limits": "There is no silicon channel, gate metal or fixed charge, and the layer was put at the interface by hand. The potentials have no explicit long-range electrostatics. PET-MAD's energies favour large dipoles more than r²SCAN's do, so it probably exaggerates differences between layers. The slab's free faces can set its gap. The melt's height is fixed by an assumed volume for each oxide, which the added thickness mostly repeats.", "note": "This is one small glass. Its step scatters from glass to glass by 0.6 to 1.2 V, depending on the layer, so only the mean of many is a prediction. A state's shares are as the DFT code divides it among the atoms, and another division would give other shares.", "zero_of_the_shifts": "The blank only adds HfO₂ to HfO₂, which should shift nothing, yet its vacuum step lies 0.26 ± 0.05 V from that of the stack with no layer, for an unknown cause. So the zero of these shifts is unsure by about that much, and those from the blank were mostly more negative than the measured ones. This layer's mean shift is negative from the blank and positive from the stack with no layer, so the calculation doesn't show which way it moves a threshold.", "threshold_shift_of_all_cells_V": {"mean": -0.246, "standard_error": 0.077, "cells": 128, "mean_from_the_stack_with_no_layer": 0.019}, "r2SCAN": {"vacuum_step_hafnia_less_silica_eV": -0.492, "slab_gap_eV": 3.965, "highest_filled_state_shares": {"O": 0.85, "Si": 0.01, "Hf": 0.01, "Be": 0.0, "Lu": 0.14}, "lowest_empty_state_shares": {"O": 0.61, "Si": 0.34, "Hf": 0.0, "Be": 0.03, "Lu": 0.02}, "threshold_shift_V": -1.093, "largest_force_left_eV_per_angstrom": 0.164, "dopants": {"Be": {"effective_coordination_number": 2.69, "oxygen_bond_angstrom": 1.537, "share_of_its_oxygens_on_Si": 0.83, "share_of_its_oxygens_on_Hf": 0.17}, "Lu": {"effective_coordination_number": 5.06, "oxygen_bond_angstrom": 2.209, "share_of_its_oxygens_on_Si": 0.59, "share_of_its_oxygens_on_Hf": 0.41}}, "Si_O_Si_bridges": 38, "oxygens_on_one_Si": 19, "O_O_bonds": 0}, "structure_from_the_learned_potentials": {"cell_angstrom": [10.5, 10.5, 29.0], "elements": "O O Si O O O O Si O O O Si O O O Si O Si Si O O O O O O O Si O Si Si O O O Si O O Si O Si O Si O O O O Si O O Si O Si O O O O Si O O Si O O Si Si O O Si Si O Si Si O O O Hf O Hf O Hf Hf Hf Hf Hf O O O O O Hf O O O O O O O Hf O Hf O Hf O Hf O O Hf O Hf O Hf O O O Hf O O O O Hf O O O O O Hf O Hf Hf O O O Hf O Hf O O O O Hf O Hf O O O O O O O O O Be Lu Lu O O Lu Lu Be O O Lu O Lu O", "tags": "0111011001111001111101001101100101010000011001100000110001111011000011011112221212222212111212112221222111221211112221221212112112111111222221211111111111111111111", "positions_angstrom": [[8.967, 6.445, 8.446], [0.764, 1.934, 12.55], [0.77, 5.942, 13.602], [5.082, 6.788, 9.975], [9.405, 0.626, 8.332], [5.926, 7.693, 12.353], [9.283, 4.848, 10.602], [9.169, 3.607, 6.577], [5.308, 5.463, 5.618], [6.302, 0.21, 13.65], [7.501, 5.704, 12.322], [7.523, 7.354, 12.198], [3.473, 7.825, 11.833], [7.286, 8.563, 8.21], [1.901, 3.538, 7.859], [1.381, 1.876, 11.092], [8.66, 0.197, 10.863], [1.951, 4.303, 9.253], [9.763, 10.43, 9.747], [2.858, 9.542, 10.014], [4.008, 9.13, 7.699], [3.528, 4.778, 9.52], [6.119, 5.39, 8.051], [0.86, 5.498, 9.119], [4.555, 2.252, 13.589], [3.98, 10.216, 14.577], [3.455, 10.267, 8.694], [1.299, 3.366, 10.389], [3.011, 9.364, 11.615], [6.698, 5.622, 6.499], [3.082, 10.198, 5.537], [0.66, 0.686, 10.225], [2.336, 0.606, 7.87], [8.448, 0.955, 15.514], [7.866, 4.524, 6.152], [8.008, 3.31, 12.49], [9.377, 0.523, 6.705], [7.292, 7.122, 6.143], [1.704, 3.716, 6.256], [3.676, 7.601, 5.403], [1.979, 0.696, 6.276], [1.889, 9.681, 12.65], [8.271, 8.071, 13.378], [3.804, 6.419, 7.583], [4.608, 0.813, 9.217], [1.767, 4.552, 16.266], [5.854, 2.024, 11.274], [8.884, 2.026, 6.253], [8.414, 7.812, 9.12], [9.402, 3.874, 8.162], [4.685, 5.792, 8.774], [0.396, 0.261, 6.128], [3.034, 1.832, 11.016], [0.454, 7.471, 13.978], [2.661, 4.949, 5.693], [9.754, 5.168, 9.067], [0.123, 4.007, 5.895], [9.879, 5.122, 13.266], [4.74, 0.68, 13.536], [4.465, 5.4, 12.119], [7.871, 7.586, 10.628], [7.172, 8.71, 6.576], [8.784, 4.687, 12.143], [4.355, 10.462, 11.915], [8.358, 9.813, 6.207], [4.127, 9.036, 6.082], [3.829, 6.07, 6.0], [2.122, 2.226, 5.7], [4.773, 6.931, 11.558], [4.539, 1.297, 10.778], [5.762, 9.239, 5.91], [9.722, 8.819, 9.342], [7.352, 4.332, 19.978], [7.346, 2.933, 17.525], [0.439, 8.632, 16.274], [3.843, 9.399, 22.062], [0.342, 5.518, 23.542], [2.09, 1.563, 23.165], [0.88, 1.426, 16.775], [7.339, 4.155, 22.072], [5.815, 5.602, 19.546], [2.092, 6.815, 23.17], [9.082, 5.565, 21.59], [7.344, 7.963, 23.597], [9.079, 0.315, 21.579], [0.341, 7.961, 23.593], [3.903, 9.709, 19.809], [0.341, 4.152, 22.067], [7.184, 9.637, 19.916], [6.828, 7.594, 16.269], [5.811, 4.472, 17.802], [5.594, 8.285, 21.781], [1.607, 5.419, 14.913], [2.09, 5.564, 21.587], [7.57, 1.622, 19.104], [0.318, 8.342, 18.255], [7.339, 2.71, 23.595], [7.341, 9.401, 22.062], [9.088, 3.039, 21.778], [9.091, 5.466, 19.245], [9.09, 8.285, 21.778], [0.34, 9.4, 22.064], [7.336, 0.268, 23.536], [0.271, 4.344, 19.983], [7.391, 8.267, 18.182], [0.349, 1.454, 18.953], [9.087, 1.564, 23.164], [5.589, 3.038, 21.781], [2.223, 0.672, 19.485], [5.592, 5.567, 21.588], [1.062, 0.54, 14.992], [5.142, 7.134, 18.42], [9.201, 0.486, 19.491], [1.036, 3.158, 15.934], [3.843, 0.265, 23.535], [2.093, 3.036, 21.776], [0.341, 2.708, 23.588], [5.66, 0.536, 19.379], [5.588, 0.316, 21.577], [3.842, 7.96, 23.592], [7.46, 6.816, 19.549], [2.091, 8.285, 21.778], [0.112, 6.849, 19.657], [5.593, 6.814, 23.175], [3.971, 1.78, 19.837], [4.049, 3.185, 18.229], [5.589, 1.561, 23.165], [5.664, 9.702, 17.7], [3.799, 4.662, 19.733], [0.333, 0.268, 23.535], [3.762, 8.616, 17.98], [8.718, 4.293, 17.695], [1.733, 5.657, 19.46], [5.469, 1.901, 17.8], [2.302, 7.454, 18.622], [2.124, 10.03, 17.768], [7.338, 5.518, 23.552], [9.09, 6.816, 23.174], [3.838, 2.708, 23.594], [3.841, 4.152, 22.069], [2.088, 0.313, 21.582], [3.937, 8.027, 16.042], [3.841, 5.518, 23.544], [0.467, 9.641, 19.952], [9.196, 1.111, 14.062], [3.382, 4.462, 16.654], [2.472, 2.085, 17.869], [5.881, 4.983, 14.761], [9.061, 9.512, 18.21], [2.998, 5.144, 12.039], [9.113, 7.944, 15.347], [7.753, 1.193, 12.339], [8.009, 9.892, 15.692], [1.149, 5.217, 17.598], [5.869, 3.899, 13.114], [5.107, 6.02, 16.264], [0.284, 1.22, 13.791], [1.711, 5.632, 12.333], [9.353, 1.399, 16.816], [5.866, 9.369, 15.467], [7.257, 2.052, 15.701], [1.946, 9.085, 14.736], [9.122, 7.133, 17.598]]}, "structure_after_r2SCAN": {"cell_angstrom": [10.5, 10.5, 29.0], "elements": "O O Si O O O O Si O O O Si O O O Si O Si Si O O O O O O O Si O Si Si O O O Si O O Si O Si O Si O O O O Si O O Si O Si O O O O Si O O Si O O Si Si O O Si Si O Si Si O O O Hf O Hf O Hf Hf Hf Hf Hf O O O O O Hf O O O O O O O Hf O Hf O Hf O Hf O O Hf O Hf O Hf O O O Hf O O O O Hf O O O O O Hf O Hf Hf O O O Hf O Hf O O O O Hf O Hf O O O O O O O O O Be Lu Lu O O Lu Lu Be O O Lu O Lu O", "tags": "0111011001111001111101001101100101010000011001100000110001111011000011011112221212222212111212112221222111221211112221221212112112111111222221211111111111111111111", "positions_angstrom": [[8.967, 6.445, 8.446], [0.817, 1.808, 12.502], [1.093, 5.665, 13.265], [5.067, 6.801, 9.968], [9.405, 0.626, 8.332], [6.038, 7.574, 12.438], [9.305, 4.799, 10.564], [9.169, 3.607, 6.577], [5.308, 5.463, 5.618], [6.431, -0.008, 13.482], [7.665, 5.629, 12.326], [7.634, 7.256, 12.163], [3.592, 7.819, 11.912], [7.286, 8.563, 8.21], [1.901, 3.538, 7.859], [1.406, 1.786, 11.044], [8.697, 0.131, 10.812], [1.857, 4.251, 9.273], [9.806, 10.381, 9.71], [2.899, 9.461, 9.978], [4.008, 9.13, 7.699], [3.452, 4.793, 9.651], [6.119, 5.39, 8.051], [0.86, 5.498, 9.119], [4.693, 2.068, 13.577], [4.168, 9.963, 14.471], [3.455, 10.267, 8.694], [1.187, 3.222, 10.286], [3.065, 9.319, 11.572], [6.698, 5.622, 6.499], [3.082, 10.198, 5.537], [0.726, 0.573, 10.173], [2.336, 0.606, 7.87], [8.68, 0.562, 15.396], [7.866, 4.524, 6.152], [8.114, 3.204, 12.418], [9.377, 0.523, 6.705], [7.292, 7.122, 6.143], [1.704, 3.716, 6.256], [3.676, 7.601, 5.403], [1.979, 0.696, 6.276], [1.905, 9.634, 12.555], [8.466, 8.031, 13.238], [3.804, 6.419, 7.583], [4.608, 0.813, 9.217], [2.029, 4.304, 15.93], [5.897, 2.014, 11.216], [8.884, 2.026, 6.253], [8.414, 7.812, 9.12], [9.402, 3.874, 8.162], [4.685, 5.792, 8.774], [0.396, 0.261, 6.128], [3.067, 1.859, 10.981], [0.772, 7.188, 13.665], [2.661, 4.949, 5.693], [9.754, 5.168, 9.067], [0.123, 4.007, 5.895], [10.118, 4.914, 13.126], [4.884, 0.506, 13.493], [4.581, 5.331, 11.997], [7.831, 7.543, 10.588], [7.172, 8.71, 6.576], [8.906, 4.573, 12.114], [4.396, 10.423, 11.847], [8.358, 9.813, 6.207], [4.127, 9.036, 6.082], [3.829, 6.07, 6.0], [2.122, 2.226, 5.7], [4.861, 6.89, 11.591], [4.566, 1.282, 10.776], [5.762, 9.239, 5.91], [9.741, 8.78, 9.303], [7.641, 3.967, 19.612], [7.619, 2.624, 17.304], [0.694, 8.239, 16.006], [4.133, 9.037, 21.71], [0.632, 5.155, 23.19], [2.38, 1.2, 22.814], [1.105, 1.238, 16.535], [7.629, 3.793, 21.72], [6.1, 5.258, 19.218], [2.382, 6.452, 22.818], [9.372, 5.203, 21.239], [7.634, 7.6, 23.245], [9.369, -0.048, 21.227], [0.631, 7.598, 23.241], [4.196, 9.353, 19.484], [0.631, 3.789, 21.716], [7.445, 9.267, 19.57], [7.1, 7.19, 15.972], [6.076, 4.124, 17.492], [5.884, 7.922, 21.43], [1.983, 5.105, 14.523], [2.38, 5.202, 21.235], [7.826, 1.272, 18.86], [0.632, 7.97, 17.988], [7.629, 2.348, 23.243], [7.631, 9.038, 21.711], [9.378, 2.676, 21.427], [9.394, 5.133, 18.902], [9.38, 7.922, 21.426], [0.63, 9.038, 21.712], [7.626, -0.094, 23.185], [0.577, 3.993, 19.612], [7.664, 7.924, 17.872], [0.667, 1.158, 18.706], [9.377, 1.202, 22.813], [5.88, 2.676, 21.429], [2.515, 0.307, 19.154], [5.883, 5.204, 21.237], [1.289, 0.247, 14.846], [5.406, 6.785, 18.117], [9.497, 0.158, 19.131], [1.204, 2.945, 15.667], [4.133, -0.097, 23.184], [2.383, 2.673, 21.424], [0.632, 2.346, 23.236], [5.944, 0.177, 19.044], [5.878, -0.047, 21.225], [4.132, 7.597, 23.241], [7.739, 6.461, 19.22], [2.382, 7.923, 21.426], [0.42, 6.495, 19.374], [5.883, 6.452, 22.823], [4.25, 1.431, 19.509], [4.333, 2.817, 17.901], [5.879, 1.198, 22.814], [5.926, 9.336, 17.366], [4.077, 4.296, 19.402], [0.623, -0.095, 23.183], [4.037, 8.287, 17.661], [9.049, 3.925, 17.373], [2.045, 5.304, 19.122], [5.757, 1.545, 17.489], [2.624, 7.111, 18.37], [2.414, 9.638, 17.456], [7.628, 5.156, 23.201], [9.38, 6.453, 22.822], [4.128, 2.345, 23.243], [4.131, 3.789, 21.717], [2.378, -0.05, 21.231], [4.19, 7.661, 15.716], [4.131, 5.155, 23.192], [0.778, 9.311, 19.613], [9.42, 0.724, 13.941], [3.62, 4.124, 16.363], [2.769, 1.716, 17.524], [6.219, 4.65, 14.593], [9.366, 9.111, 17.954], [3.217, 5.01, 11.368], [9.4, 7.527, 15.117], [7.921, 1.088, 12.376], [8.217, 9.515, 15.56], [1.408, 5.05, 17.216], [5.916, 3.729, 12.896], [5.334, 5.686, 16.019], [0.492, 0.855, 13.637], [1.923, 5.371, 11.912], [9.574, 0.99, 16.712], [6.12, 8.93, 15.11], [7.548, 1.721, 15.488], [2.189, 8.78, 14.573], [9.404, 6.756, 17.31]]}, "run_times": ["melt and quench of 2 cells with the learned potential PET-MAD, 64 runs (163 atoms): 2,660 to 5,688 s each on 4 vCPUs (AMD EPYC, Intel Xeon).", "r²SCAN relaxation, 128 runs (163 atoms): 134 to 571 s each on 16 vCPUs (AMD EPYC, Intel Xeon).", "HSE06 single point, 4 runs (163 atoms): 427 to 854 s each on 16 vCPUs (AMD EPYC, Intel Xeon)."]}